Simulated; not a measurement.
{"formula": "CaCoTeO5", "space_group": "C2/c", "property": "magnetic ordering temperature, exchange couplings and magnons", "method": {"name": "r²SCAN+U (U = 2.3 eV on Co) fit to collinear orders' energies, with a classical Monte Carlo", "program": "The DFT code and UppASD 6.0.2", "known_error": "On oxides and fluorides with a U it was mostly too low, and came within a quarter of the measured ordering temperature for 7 of 9 in our first test but only 1 of 11 in a second, where it gave 0.1 to 2 times the measured one, and it was far too high for a ferromagnetic iodide."}, "notes": ["The couplings are from the energies of collinear orders, with the relaxed crystal held. 19 runs were made, in cells of up to 32 atoms. The k-meshes have 24 to 45 points.", "The magnons are from linear spin-wave theory without anisotropy.", "The Curie–Weiss temperature is much rougher than an ordering temperature, and can have the wrong sign where couplings compete.", "A coupling's neighbours are the number of such pairs that an atom of its first site has, on average.", "With the same couplings, quantum spins S would have mean-field and Curie–Weiss temperatures (S + 1)/S times as large as these classical ones.", "With a U the couplings and magnons may still be too strong. Classical spins order too low, which can hide that in the temperature.", "The values leave out spin–orbit coupling.", "The remaining notes are on the crystal's structure and ground state.", "In our tests on oxides, the gap in r²SCAN with a U missed measured ones by 0.5 eV on average, and was about as often too wide as too narrow.", "r²SCAN+U can choose the wrong magnetic order, or give one to a crystal that really has none."], "caution": "Some of these results are doubtful; see the notes after them.", "values": {"neel_temperature_K": 23, "mean_field_temperature_K": 32, "curie_weiss_temperature_K": -32, "model_keeps_the_order": true, "magnon_bandwidth_meV": 5.5, "fastest_magnon_speed_km_per_s": 3.2, "slowest_magnon_speed_km_per_s": 1.4, "mean_spins_with_what_they_induce_μB": {"Co": 3.0}, "chief_couplings": [{"pair": "Co–Co", "distance_Å": 3.99, "neighbours": 2, "spins": "opposed", "J_meV": -1.25}, {"pair": "Co–Co", "distance_Å": 5.72, "neighbours": 4, "spins": "opposed", "J_meV": -1.42}]}, "structure": {"cell": {"a": 6.667, "b": 9.292, "c": 7.41, "beta": 114.43}, "sites": [["Ca", "4e", 0, 0.33, 0.25], ["Co", "4e", 0, 0.6884, 0.25], ["Te", "4a", 0, 0, 0], ["O", "4e", 0, 0.0708, 0.25], ["O", "8f", 0.097, 0.193, 0.5868], ["O", "8f", 0.198, 0.4559, 0.9195]], "relaxed_in": "r²SCAN+U (U = 2.3 eV on Co)", "starting_structure": "a calculated one from the Alexandria database"}, "ground_state": {"method": "r²SCAN+U", "program": "dft", "energy_above_hull_meV_per_atom": 16, "magnetic_order": "antiferromagnetic"}, "notes_on_the_results": {"notes": ["They are fitted to E = −Σ J e·e over pairs of unit vectors, so a positive J favours parallel spins. There are 7 couplings, out to 7.4 Å, which take in those of longer bonds. Of the couplings, 5 are too small to tell from none, and taken as none. The fit has no separate term for one bond within that reach, at 7.07 Å, so its coupling is either missing or taken in by others. The fit misses the energies by 0.27 meV per spin, where those energies span 8.7 meV per spin. So large a misfit could hide weak couplings that matter, so the results are rough.", "All of one atom's couplings add up to: Co +8.20 meV. In such a sum each counts as positive where it favours this order. In the model, parallel spins lie 8.2 meV per spin above this order, with the structure held.", "In the model this order is stable against every small turn, so no spiral, canting or other order lies lower."]}, "run_times": {"this_property": ["r²SCAN+U single point, 17 runs (32 atoms, 24 k-points, spin-polarised): 13 to 36 s each on 16 vCPUs (AMD EPYC), summing to 5.7 min.", "r²SCAN+U single point, 2 runs (16 atoms, 45 k-points, spin-polarised): 19 to 33 s each on 4 vCPUs (AMD EPYC).", "UppASD, classical Heisenberg Monte Carlo temperature scan with the model's ground state and spin waves (4 spins and 12 couplings per cell, supercells of some thousands of spins): 25 s on 16 vCPUs (AMD EPYC).", "Together these used 1.7 vCPU-hours."]}}